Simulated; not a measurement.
{"formula": "FeNi2Ga3", "space_group": "P4/mmm", "property": "altermagnetism and spin splitting", "method": {"name": "r²SCAN", "program": "dft", "known_error": "Its classing of a given order agreed with a second analysis for all 137 antiferromagnets in our tests, so it is as sure as the calculated order and structure."}, "notes": ["In the calculated order, spins are opposed in half of the Fe–Fe pairs at 2.83 Å and in all at 4.00 Å. The real crystal's pattern can be another.", "The remaining notes are on the crystal's structure and ground state.", "r²SCAN puts the magnetic metals Cr, Fe and Co too low in energy beside many of their compounds, so one that has been made can seem unstable, most of all where that element is among its competing phases.", "r²SCAN can give a metal moments that are too large, or that the real one lacks, and can choose the wrong order."], "caution": "The crystal's structure or ground state is in some doubt; see the notes after the results.", "structure": {"cell": {"a": 2.825, "c": 9.237}, "sites": [["Fe", "1a", 0, 0, 0], ["Ni", "2g", 0, 0, 0.3392], ["Ga", "1d", 0.5, 0.5, 0.5], ["Ga", "2h", 0.5, 0.5, 0.1783]], "relaxed_in": "r²SCAN", "starting_structure": "a calculated one from the Alexandria database"}, "values": {"is_altermagnet": false, "largest_spin_moment_within_a_sphere_μB": 2.58}, "ground_state": {"method": "r²SCAN", "program": "dft", "energy_above_hull_meV_per_atom": 112, "magnetic_order": "antiferromagnetic", "kind_of_order_is_decided_in_this_method": false}, "notes_on_the_results": {"notes": ["It isn't an altermagnet, since a translation takes one spin's atoms to the other's, which makes the two spins' bands the same at every k-point. None of the orders that were searched is one.", "The remaining notes are on the crystal's structure and ground state.", "The magnetic order is undecided, since the lowest states are too close to rank with confidence.", "In its magnetic order, a distortion strains the crystal by up to 3.0%, which is averaged out in the structure that is given."]}}